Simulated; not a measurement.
{"formula": "EuAuIn2", "space_group": "Cmcm", "property": "surface energy and work function", "of": {"face": "(0 0 1)", "terminations": ["EuAu, with In at 1.50 Å beneath it as cut", "In, with In at 0.78 Å beneath it as cut"]}, "method": {"name": "r²SCAN on a slab", "program": "dft", "known_error": "In our r²SCAN tests on four faces of Fe and Ni, work functions were 0.25 to 1.0 eV too low, and Fe's mean surface energy matched measurement; other magnets' are untested."}, "notes": ["The slab was started in the crystal's magnetic order, and no other was tried at the face.", "The surface stress is rough: in our test on one face of a metal, it went from 0.8 to 1.9 N/m with the mesh and the thickness.", "The moments are sizes, for each element's outermost atoms, however deep those lie. Each is within a sphere whose radius is about 0.4 of its atom's shortest bond, so a change in that bond at the face changes the value by that alone.", "The cut breaks 19.2 Eu–In (3.33 to 3.64 Å), 11.5 Au–In (2.85 to 2.90 Å) and 3.8 In–In (2.99 Å) bonds per nm², for the two new faces together.", "The slab's two sides differ, so its energy and stress are their means, and any pair of numbers is in the order of the terminations.", "The slab is bare and stoichiometric. A learned potential (PET-OMat) chose its cut and starting positions, from which r²SCAN relaxed it, with its middle held. A reconstruction may have been missed, and no other thickness was tried.", "The values leave out spin–orbit coupling.", "The remaining notes are on the crystal's structure and ground state.", "r²SCAN puts Eu's filled 4f levels too high, which narrows the gap of a compound of divalent Eu or closes it, and its volume can be 5% too small.", "r²SCAN can choose the wrong magnetic order in a metal."], "caution": "The crystal's structure or ground state is in some doubt; see the notes after the results.", "structure": {"cell": {"a": 4.683, "b": 11.093, "c": 7.542}, "sites": [["Eu", "4c", 0, 0.077, 0.25], ["Au", "4c", 0, 0.7903, 0.25], ["In", "8f", 0, 0.3647, 0.0516]], "relaxed_in": "r²SCAN", "starting_structure": "a measured one from the Crystallography Open Database", "slab": {"atoms": 16, "thickness_A": 15.1, "surface_cell": {"a": 4.68, "b": 6.02, "gamma": 67.1}}}, "values": {"mean_surface_energy_J_per_m2": 0.92, "work_function_eV": [2.79, 4.16], "mean_tensile_surface_stress_averaged_over_directions_N_per_m": 0.5, "outer_atoms_move_out_from_slab_middle_A": [{"Eu": 0.02, "Au": -0.25}, {"In": 0.05}], "moment_within_spheres_of_topmost_atoms_μB": [{"Eu": 6.97}, {"Eu": 6.86}], "their_moment_within_spheres_in_the_crystal_μB": [{"Eu": 6.85}, {"Eu": 6.85}]}, "ground_state": {"method": "r²SCAN", "program": "dft", "energy_above_hull_meV_per_atom": 0, "magnetic_order": "ferromagnetic", "kind_of_order_is_decided_in_this_method": false}, "notes_on_the_results": {"notes": ["Another cut of this face gives 0.91 J/m², as the mean of its two sides.", "Another cut of this face gives 0.93 J/m².", "The remaining notes are on the crystal's structure and ground state.", "The magnetic order is undecided, since the lowest states are too close to rank with confidence.", "Spin–orbit coupling takes the ground state's density of states at the Fermi level from 0.47 to 0.79 per eV per atom. So large a change may come from a sharp peak, and is then unreliable."]}, "run_times": {"this_property": ["The learned potential PET-OMat, first guess at the structure, which DFT may not use (8 atoms): 12 s on 4 vCPUs (AMD EPYC).", "The learned potential PET-OMat, screening and relaxations of candidate slabs, 3 runs (at most 96 atoms): from 33 s (1 face) to 2.3 min (13 faces) on 16 vCPUs (AMD EPYC), summing to 3.5 min.", "r²SCAN relaxation in a fixed cell, 5 runs (spin-polarised, cell with vacuum): from 42 s (16 atoms, 40 k-points, 4 steps) to 4.7 min (32 atoms, 30 k-points, 6 steps) on 16 vCPUs (AMD EPYC), summing to 10 min.", "r²SCAN single point, 7 runs (spin-polarised): from 40 s (8 atoms, 1,296 k-points) to 6.8 min (32 atoms, 63 k-points, cell with vacuum) on 16 vCPUs (AMD EPYC), summing to 15 min.", "r²SCAN single point (8 atoms, 1,152 k-points, spin-polarised): 4 s on one H100 GPU.", "r²SCAN single point (8 atoms, 1,080 k-points, spin-polarised): 5.3 min on 4 vCPUs (Intel Xeon Platinum 8488C).", "Together these used 8.1 vCPU-hours and 4 s of an H100.", "These runs were for 5 cuts of its faces together."]}}